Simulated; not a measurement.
{"formula": "PdP3O9", "space_group": "P-1", "property": "lattice thermal conductivity", "of": {"temperature_K": 600}, "method": {"name": "the phonons' Boltzmann equation with three-phonon, four-phonon and isotope scattering but none by spins, and wave-like tunnelling between branches, on forces from r²SCAN", "program": "The DFT code, phono3py 4.13 and FourPhonon 1.3, with our own scripts for the force constants", "known_error": "In our test of r²SCAN near 300 K on 44 crystals that are bonded in three dimensions, it lay typically 13% above single crystals' measured values and 50% above polycrystals', and one in ten was off by a factor of 2. None of those was a metal or a magnet, or held hydrogen."}, "notes": ["The crystal is taken as perfectly ordered, and any mixing of its elements on one kind of site, as in a solid solution, would usually lower the conductivity, and greatly if their masses differ widely.", "The conductivity is a mean over directions, for the perfect lattice as it is at 0 K, whether or not that survives to this temperature.", "The force constants were fitted to the forces in 142 randomly displaced supercells, with Born charges found by perturbation theory with PBEsol+U, on the crystal as relaxed in that, with a U of 3.5 eV on Pd.", "The forces are those of the ferromagnetic state that was calculated, at 0 K. Heat that the spins carry is left out, and so is their scattering of phonons. That scattering would lower the lattice's part, above all where the spins are disordered. In our test at 300 K, MnF₂, MnO and MnTe, and NiO and Fe₂O₃ with a U, came out at 0.7 to 1.4 times their measured conductivities, but Cr₂O₃ at 3.4 times.", "The strongest bonds set the cubic forces' share, which says little of a loosely held atom.", "The carriers' medians are weighted by the heat that each mode carries, and that of the free path needn't be the product of the other two. These medians follow whichever modes still carry the heat, so more scattering can raise them.", "Branches are counted from the lowest at each wavevector.", "The phonons' mesh has 315 wavevectors, and a listed mode's share of the heat is that of all its equivalent wavevectors together. The modes nearest Γ also stand for the longer waves that the mesh misses, so their shares, and those of the lowest frequencies, depend on the mesh. The four-phonon rates are sampled at random, so the lifetime and share of a mode that is scattered mostly that way can be far off.", "Tunnelling between branches is in the conductivity, and is left out of the shares of the heat and of the medians.", "An element's sites are numbered in the order in which the structure lists them.", "The heat capacity and the diffusivity too are the vibrations' alone.", "Wavevectors q are in the reciprocal axes of the conventional cell.", "The remaining notes are on the crystal's structure and ground state.", "r²SCAN can choose the wrong magnetic order, or give one to a crystal that really has none."], "caution": "Some of these results are doubtful; see the notes after them.", "structure": {"cell": {"a": 5.101, "b": 6.981, "c": 10.373, "alpha": 100.08, "beta": 92.05, "gamma": 91.64}, "sites": [["Pd", "1a", 0, 0, 0], ["Pd", "1g", 0, 0.5, 0.5], ["P", "2i", 0.2518, 0.3091, 0.2321], ["P", "2i", 0.4563, 0.0499, 0.8212], ["P", "2i", 0.4811, 0.33, 0.637], ["O", "2i", 0.1022, 0.2686, 0.1024], ["O", "2i", 0.1035, 0.2916, 0.3525], ["O", "2i", 0.1659, 0.0711, 0.842], ["O", "2i", 0.1902, 0.3652, 0.6297], ["O", "2i", 0.3566, 0.865, 0.0696], ["O", "2i", 0.365, 0.6779, 0.4821], ["O", "2i", 0.3872, 0.5176, 0.2419], ["O", "2i", 0.4895, 0.8672, 0.3092], ["O", "2i", 0.4984, 0.1746, 0.2295]], "relaxed_in": "r²SCAN", "starting_structure": "a guess, made by putting other elements into another crystal's structure, and relaxing or resizing it with learned potentials"}, "values": {"conductivity_W_per_m_K": 2.4, "conductivity_by_axis_W_per_m_K": {"a": 2.1, "b": 2.2, "c": 2.6}, "principal_conductivities_W_per_m_K": [2.0, 2.2, 2.8], "isotopically_pure_conductivity_W_per_m_K": 2.4, "conductivity_in_100_nm_grains_W_per_m_K": 2.0, "conductivity_by_axis_within_one_100_nm_grain_W_per_m_K": {"a": 1.8, "b": 2.0, "c": 2.2}, "frequency_below_which_heat_is_carried_in_100_nm_grains_cm-1": {"50%": 70, "90%": 451}, "percent_of_heat_by_the_lowest_three_branches_in_100_nm_grains": 54, "lattice_thermal_diffusivity_mm2_per_s": 0.94, "isochoric_heat_capacity_MJ_per_m3_K": 2.51, "heat_carriers": {"median_free_path_nm": 10, "median_speed_km_per_s": 2.8, "median_lifetime_ps": 3.5, "percent_of_heat_capacity_that_carries_half_the_heat": 0.84}, "frequency_below_which_heat_is_carried_cm-1": {"50%": 55, "90%": 328}, "percent_of_heat_by_frequency_cm-1": {"0 to 100": 69, "100 to 200": 14, "200 to 300": 5, "300 to 400": 2, "400 to 500": 2, "500 to 600": 1, "600 to 700": 1, "over 700": 5}, "percent_of_heat_by_branch": {"1": 17, "2": 22, "3": 23, "4": 4, "5": 3, "6": 3, "7 to 78": 27}, "modes_that_carry_the_most_heat": [{"branch": 3, "at": "q = (1/9, 0, 0)", "equivalent_wavevectors": 2, "frequency_cm-1": 34, "speed_km_per_s": 4.7, "lifetime_ps": 20, "percent_of_heat": 3.8}, {"branch": 3, "at": "q = (0, 0, 1/5)", "equivalent_wavevectors": 2, "frequency_cm-1": 31, "speed_km_per_s": 5.2, "lifetime_ps": 19, "percent_of_heat": 3.7}, {"branch": 1, "at": "q = (0, 0, 1/5)", "equivalent_wavevectors": 2, "frequency_cm-1": 22, "speed_km_per_s": 3.8, "lifetime_ps": 30, "percent_of_heat": 3.1}, {"branch": 2, "at": "q = (0, 1/7, 0)", "equivalent_wavevectors": 2, "frequency_cm-1": 25, "speed_km_per_s": 3.7, "lifetime_ps": 20, "percent_of_heat": 2.1}, {"branch": 2, "at": "q = (1/9, 0, 0)", "equivalent_wavevectors": 2, "frequency_cm-1": 26, "speed_km_per_s": 3.7, "lifetime_ps": 16, "percent_of_heat": 1.9}, {"branch": 3, "at": "q = (1/9, 0, −1/5)", "equivalent_wavevectors": 2, "frequency_cm-1": 52, "speed_km_per_s": 5.2, "lifetime_ps": 10.0, "percent_of_heat": 1.8}, {"branch": 2, "at": "q = (0, 0, 1/5)", "equivalent_wavevectors": 2, "frequency_cm-1": 24, "speed_km_per_s": 3.7, "lifetime_ps": 17, "percent_of_heat": 1.6}, {"branch": 2, "at": "q = (1/9, −1/7, 0)", "equivalent_wavevectors": 2, "frequency_cm-1": 35, "speed_km_per_s": 4.1, "lifetime_ps": 13, "percent_of_heat": 1.5}], "heat_capacity_weighted_anharmonic_linewidth_percent_of_frequency": 3.7, "cubic_forces_at_classical_thermal_displacements_percent_of_harmonic": 19, "four_phonon_percent_of_heat_carrying_phonons_scattering": 33, "tunnelling_percent_of_conductivity": 27}, "ground_state": {"method": "r²SCAN", "program": "dft", "energy_above_hull_meV_per_atom": 0, "magnetic_order": "ferromagnetic", "kind_of_order_is_decided_in_this_method": false}, "notes_on_the_results": {"notes": ["Those differ slightly, which adds to the error of any difference between the runs, and can by itself fail a check.", "The direction of the lowest principal value lies 21° from the normal to b and c.", "The conductivity would be 47% higher without four-phonon scattering, and unchanged in the relaxation-time approximation.", "Our own correction for the longest sound waves, which phono3py's mesh samples poorly, gives 10% of the conductivity.", "The grains' walls are taken to scatter every phonon. The conductivity in grains includes 0.63 W/(m K) of tunnelling, which was calculated again with the walls' scattering added to the modes' widths. The values by axis within one grain include tunnelling.", "Tunnelling isn't calculated again for the mean values without four-phonon scattering and with one isotope of each element, but is held at 0.63 W/(m K).", "By the fitted force constants, the lowest optical mode at Γ is 72 cm⁻¹, with 63% of its kinetic energy on O (13% on O2) and 37% on P (17% on P1 and 13% on P2); and the lowest mode of the waves that double the cell, at q = (0, 1/2, 1/2), is 32 cm⁻¹, with 43% of its kinetic energy on O, 37% on Pd (26% on Pd2 and 12% on Pd1) and 20% on P. Under 40 cm⁻¹ the fit can be off by tens of cm⁻¹, and can hide a weak instability. A mode can be low because its atoms are heavy, so these shares needn't show which atom is held most loosely.", "A separate calculation of its harmonic spectrum, by frozen waves, found no imaginary mode at its own wavevectors.", "The remaining notes are on the crystal's structure and ground state.", "The magnetic order is undecided, since the lowest states are too close to rank with confidence.", "Without a U, the gap in r²SCAN of a compound with moments on an open d shell can be several times too narrow."]}, "run_times": {"this_property": ["Drawing of randomly displaced supercells: 4 s on 4 vCPUs (Intel Xeon).", "r²SCAN single point, 145 runs (spin-polarised): from 13 s (104 atoms, 4 k-points) to 1.7 min (130 atoms, 12 k-points) on 16 vCPUs, summing to 1.7 h.", "r²SCAN single point (130 atoms, 4 k-points, spin-polarised): 3.0 min on 16 vCPUs (AMD EPYC).", "PBEsol+U single point, 3 runs (26 atoms, spin-polarised): from 9 s (30 k-points) to 23 s (120 k-points) on 16 vCPUs (AMD EPYC), summing to 42 s.", "PBEsol+U search for the lowest filling of the orbitals (26 atoms, 8 k-points, spin-polarised, light settings): 62 s on 4 vCPUs (AMD EPYC).", "PBEsol+U relaxation (26 atoms, 30 k-points, spin-polarised, 8 steps): 19 s on 16 vCPUs (AMD EPYC).", "PBEsol+U single point with band energies, 2 runs (26 atoms, 120 k-points, spin-polarised): 38 s (bands at 38 k-points) and 45 s (bands at 114 k-points) on 16 vCPUs (AMD EPYC).", "PBEsol+U DFPT permittivity and Born charges with their ground state (26 atoms, 72 k-points, further k-points of its own for the field's response, spin-polarised): 1.8 min on 16 vCPUs (AMD EPYC).", "phono3py and FourPhonon, phonon Boltzmann transport with three-phonon scattering and randomly sampled four-phonon processes, after a fit of force constants to given forces (26 atoms, 315 three-phonon q-points): 33 min on 16 vCPUs (AMD EPYC).", "Together these used 39 vCPU-hours."]}}